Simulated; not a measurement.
{"formula": "AlSb", "space_group": "F-43m", "property": "relaxed structure and ground state", "method": {"name": "vdW-DF-cx", "program": "VASP 6.6.1", "in_general": "The crystal is relaxed with density functional theory in VASP, a plane-wave PAW code, using vdW-DF-cx, a nonlocal van der Waals functional, with spin. DFT starts from a learned potential's guess (PET-MAD or PET-OMat) where that lies near the starting structure, and from the starting structure too where the guess goes far. A few collinear magnetic orders are tried wherever a moment survives, and the relaxation keeps the starting symmetry unless such an order lowers it. All this is at 0 K, for perfectly ordered crystals, without zero-point energy, spin–orbit coupling or a Hubbard U. VASP gives the energies, forces and stresses, and our own optimiser moves the atoms and the cell, with the stress corrected for the finite cutoff."}, "values": {"volume_Å3_per_atom": 29.37, "density_g_per_cm3": 4.2, "formation_energy_eV_per_atom": -0.136, "band_gap_eV": 1.22, "least_direct_gap_eV": 1.5, "magnetic_order": "none"}, "structure": {"cell": {"a": 6.171}, "sites": [["Al", "4a", 0, 0, 0], ["Sb", "4c", 0.25, 0.25, 0.25]], "relaxed_in": "vdW-DF-cx", "starting_structure": "a measured one from the Crystallography Open Database", "before_relaxation": {"space_group": "F-43m", "cell": {"a": 6.126}, "sites": [["Al", "4a", 0, 0, 0], ["Sb", "4c", 0.25, 0.25, 0.25]]}}, "measured": ["Measured at an unlisted temperature: a = 6.135 Å (Wyckoff, Crystal Structures, volume 1, 1963; COD 9008832). The relaxed volume is 1.8% larger.", "The calculation began from the structure of COD 1010152 (Owen and Preston, Proceedings of the Physical Society of London, 1923, doi:10.1088/1478-7814/36/1/339)."], "notes_on_the_results": {"notes": ["Relaxed AlSb: space group F-43m, 2 atoms in the primitive cell, 29.37 Å³ per atom, 4.20 g/cm³", "Neighbours: Al has 4 Sb at 2.67 Å [tetrahedron]. Sb has 4 Al at 2.67 Å [tetrahedron].", "Formation energy: −0.136 eV per atom, from fcc Al (space group Fm-3m) and rhombohedral Sb (space group R-3m).", "Magnetism: no moments survive from a start with parallel spins.", "Band gap (vdW-DF-cx): 1.22 eV, indirect, from Γ to a point near k = (0.92, 0, 0). The least direct gap is 1.50 eV, at Γ. Here k is in the reciprocal axes of the conventional cell."]}, "run_times": {"this_calculation": ["VASP, vdW-DF-cx single point, 2 runs (2 atoms): 15 s (7×7×7 k-mesh) and 2.0 min (5×5×5 k-mesh, spin-polarised, light settings) on 16 vCPUs (AMD EPYC).", "The learned potential PET-OMat, finite-difference Hessian to precondition DFT's relaxation (2 atoms): 8 s on 4 vCPUs (Intel Xeon).", "VASP, vdW-DF-cx relaxation (2 atoms, 5×5×5 k-mesh, 3 steps): 17 s on 16 vCPUs (AMD EPYC).", "VASP, vdW-DF-cx single point with band energies (2 atoms, 6×6×6 k-mesh, bands at 69 k-points): 22 s on 16 vCPUs (AMD EPYC).", "Together these used 47 vCPU-minutes."]}}